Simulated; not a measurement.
{"material": "KTaO₃/K₀.₅Na₀.₅NbO₃ on PrScO₃(001)", "family": "junctions of perovskite oxides", "design": {"substrate": "PrScO3", "face": "001", "first": "KTaO3", "second": "K0.5Na0.5NbO3"}, "junction": "KTaO₃/K₀.₅Na₀.₅NbO₃ on PrScO₃(001)", "structure": "perovskite", "substrate": "PrScO₃", "face": "(001)", "method": {"program": "dft", "version": "0.2.0 for most permittivities and relaxations of superlattices", "settings": "PAW at 520 eV. Each layer is relaxed in r²SCAN as a strained bulk crystal. Its band edges are those of a dielectric-dependent hybrid, which is PBE0 with its share of exact exchange set once to the inverse of the layer's electronic permittivity in r²SCAN. r²SCAN adds the shifts from a finer k-mesh and from spin–orbit coupling. The potentials at the atoms of an r²SCAN superlattice line up the two layers, whose middles are held while the interfaces relax, and the barriers are the mean of its two interfaces'."}, "check_against_measurements": {"summary": "The barrier for holes was compared with five measured junctions (Schafranek et al., 2011; Treske et al., 2015; Baniecki et al., 2017; Kim et al., 2019; Hoffmann et al., 2026), which are too few for a verdict. Two of the five are photoemission values that their authors think 0.3 and 0.4 eV too small, and two more junctions were left out since laboratories disagree. Its mean error was 0.58 eV in a value, more than the measured values' mean size of 0.34 eV, and 0.43 eV in a change between two junctions, which beats predicting no change (0.73 eV) only through one of the five. Two barriers calculated as 1.1 eV were measured as 0.16 and 0.30 eV, and one calculated as −0.54 eV as 0.15 eV. HSE06, which hadn't been chosen beforehand, did better on the same five, with 0.37 eV in a value and 0.16 eV in a change. The barrier for electrons did worse than predicting no change, with a mean error of 1.2 eV on six junctions, whose values were derived from valence offsets and gaps, or from tunnelling fits that their authors call underestimates (Kim et al., 2017 and 2019; Cho et al., 2021). Alloys and the gaps are unchecked.", "properties": {"barrier for holes": {"bar": "missed, with too few cases, an error in a change of 0.43 eV, against a bar of 0.35 and 0.73 for predicting no change, and an error in a value of 0.58 eV, against a bar of 0.17", "least_change_taken_as_resolved": "0.75 eV"}}, "failed": {"barrier for electrons": "an error in a change of 0.83 eV, against a bar of 0.13 and 0.27 for predicting no change"}}, "warnings": "An alloy is one small ordered cell, the interfaces are undoped, and the atoms don't vibrate. Whether a layer could be grown, or would relax its strain, separate or take another structure, is untested. Each bulk layer keeps a centre of inversion, so a ferroelectric is calculated unpolarised. The superlattice's free planes can polarise. In five junctions with a titanate, barring their moves in the plane changed the r²SCAN line-up by up to 0.05 eV. Relaxed in the DFT code's r²SCAN, eleven alloys' lattice constants lay from 0.1% below to 0.8% above the interpolated ones, so an alloy's strains can be out by that much. Two B cations in equal amounts are in rock-salt order, whose gap may be far from a random alloy's. The layers share an AO plane at one interface and a BO₂ plane at the other, and the barriers are the mean of the two. Those planes leave no charge even where the cations' valences differ, so any electron gas is left out.", "definitions": "The barrier for electrons is the second layer's conduction edge less the first's, and that for holes is the first's valence edge less the second's. Of the four methods, the last is the result, and the only one that the check against measurements speaks of. The substrate only sets the lattice in the plane. Strain is positive under tension, against a lattice that in an alloy is interpolated linearly between calculated ones.", "barriers_from_the_first_layer_into_the_second_eV": {"r²SCAN": {"electrons": -0.561, "holes": -0.069}, "HSE06": {"electrons": -0.625, "holes": -0.078}, "dielectric-dependent hybrid": {"electrons": -0.681, "holes": -0.223}, "that hybrid with spin–orbit coupling": {"electrons": -0.574, "holes": -0.228}}, "calculated_alignment": "straddling (type I)", "layers": [{"material": "KTaO₃", "is_an_ordered_model_of_an_alloy": false, "strains_along_the_cell_vectors_in_the_plane_percent": [1.15, 1.15], "principal_strains_in_the_plane_percent": [1.15, 1.15], "strain_along_the_growth_percent": -0.4, "mean_bonds_A": {"Ta–O": 2.008}, "mean_B_O_B_angles_degrees": {"in the plane": 180.0, "across the plane": 180.0}, "electronic_permittivity_r2scan": 4.95, "share_of_exact_exchange": 0.202, "orbitals_of_the_edges_r2scan": {"valence": {"O 2p": 1.0}, "conduction": {"Ta 5d": 1.0}}, "gap_eV": {"r²SCAN": 2.543, "HSE06": 3.49, "dielectric-dependent hybrid": 3.816, "that hybrid with spin–orbit coupling": 3.677}, "structure_before_relaxing_A": {"symbols": ["O", "O", "O", "O", "O", "O", "O", "O", "O", "O", "O", "O", "Ta", "Ta", "Ta", "Ta", "K", "K", "K", "K"], "cell": [[5.708, 0.0, 0.0], [0.0, 5.708, 0.0], [0.0, 0.0, 7.925352]], "positions": [[1.2843, 1.5697, -0.198144], [4.1383, 1.2843, 0.198144], [1.5697, 4.4237, -0.198144], [4.4237, 4.1383, 0.198144], [0.285385, 0.0, 1.981338], [2.568615, 2.854, 1.981338], [1.2843, 1.5697, 4.16082], [4.1383, 1.2843, 3.764532], [1.5697, 4.4237, 4.16082], [4.4237, 4.1383, 3.764532], [-0.285385, 0.0, 5.944014], [3.139385, 2.854, 5.944014], [0.0, 0.0, 0.0], [2.854, 2.854, 0.0], [0.0, 0.0, 3.962676], [2.854, 2.854, 3.962676], [2.854, 0.0, 1.981338], [0.0, 2.854, 1.981338], [2.854, 0.0, 5.944014], [0.0, 2.854, 5.944014]]}, "structure_after_relaxing_A": {"symbols": ["O", "O", "O", "O", "O", "O", "O", "O", "O", "O", "O", "O", "Ta", "Ta", "Ta", "Ta", "K", "K", "K", "K"], "cell": [[5.708, 0.0, 0.0], [0.0, 5.708, 0.0], [0.0, 0.0, 7.948226]], "positions": [[1.426995, 1.426994, 7.948016], [4.280995, 1.427006, 0.00021], [1.427005, 4.280994, 7.948016], [4.281005, 4.281006, 0.00021], [0.000312, 1.4e-05, 1.987057], [2.853688, 2.854014, 1.987057], [1.426995, 1.426994, 3.974323], [4.280995, 1.427006, 3.973903], [1.427005, 4.280994, 3.974323], [4.281005, 4.281006, 3.973903], [5.707688, -1.4e-05, 5.96117], [2.854312, 2.853986, 5.96117], [-0.0, -0.0, 0.0], [2.854, 2.854, 0.0], [-0.0, -0.0, 3.974113], [2.854, 2.854, 3.974113], [2.854032, -8.9e-05, 1.987057], [-3.2e-05, 2.853911, 1.987057], [2.853968, 8.9e-05, 5.96117], [3.2e-05, 2.854089, 5.96117]]}}, {"material": "K₀.₅Na₀.₅NbO₃", "is_an_ordered_model_of_an_alloy": true, "strains_along_the_cell_vectors_in_the_plane_percent": [2.44, 2.44], "principal_strains_in_the_plane_percent": [2.44, 2.44], "strain_along_the_growth_percent": 0.24, "mean_bonds_A": {"Nb–O": 2.004}, "mean_B_O_B_angles_degrees": {"in the plane": 179.0, "across the plane": 179.8}, "electronic_permittivity_r2scan": 5.68, "share_of_exact_exchange": 0.176, "orbitals_of_the_edges_r2scan": {"valence": {"O 2p": 0.999}, "conduction": {"Nb 4d": 0.999}}, "gap_eV": {"r²SCAN": 1.913, "HSE06": 2.787, "dielectric-dependent hybrid": 2.912, "that hybrid with spin–orbit coupling": 2.875}, "structure_before_relaxing_A": {"symbols": ["O", "O", "O", "O", "O", "O", "O", "O", "O", "O", "O", "O", "Nb", "Nb", "Nb", "Nb", "K", "Na", "K", "Na"], "cell": [[5.708, 0.0, 0.0], [0.0, 5.708, 0.0], [0.0, 0.0, 7.766807]], "positions": [[1.2843, 1.5697, -0.19417], [4.1383, 1.2843, 0.19417], [1.5697, 4.4237, -0.19417], [4.4237, 4.1383, 0.19417], [0.2854, 0.0, 1.941702], [2.5686, 2.854, 1.941702], [1.2843, 1.5697, 4.077574], [4.1383, 1.2843, 3.689233], [1.5697, 4.4237, 4.077574], [4.4237, 4.1383, 3.689233], [-0.2854, 0.0, 5.825105], [3.1394, 2.854, 5.825105], [0.0, 0.0, 0.0], [2.854, 2.854, 0.0], [0.0, 0.0, 3.883403], [2.854, 2.854, 3.883403], [2.854, 0.0, 1.941702], [0.0, 2.854, 1.941702], [2.854, 0.0, 5.825105], [0.0, 2.854, 5.825105]]}, "structure_after_relaxing_A": {"symbols": ["O", "O", "O", "O", "O", "O", "O", "O", "O", "O", "O", "O", "Nb", "Nb", "Nb", "Nb", "K", "Na", "K", "Na"], "cell": [[5.708, 0.0, 0.0], [0.0, 5.708, 0.0], [0.0, 0.0, 7.898925]], "positions": [[1.414346, 1.439655, 7.895996], [4.293281, 1.439281, 0.002421], [1.414719, 4.268719, 7.896504], [4.293654, 4.268345, 0.002929], [0.003514, 0.000169, 1.974731], [2.849129, 2.853726, 1.974731], [1.414346, 1.439655, 3.952391], [4.293281, 1.439281, 3.947041], [1.414719, 4.268719, 3.951884], [4.293654, 4.268345, 3.946534], [5.704486, -0.000169, 5.924194], [2.858871, 2.854274, 5.924194], [-0.0, -0.0, 0.0], [2.854, 2.854, 0.0], [-0.0, -0.0, 3.949462], [2.854, 2.854, 3.949462], [2.85402, 0.000104, 1.974731], [0.001792, 2.855142, 1.974731], [2.85398, -0.000104, 5.924194], [-0.001792, 2.852858, 5.924194]]}}], "superlattice": {"thicknesses_A": {"K₀.₅Na₀.₅NbO₃": 21.7, "KTaO₃": 25.8}, "atoms_held": [1, 3, 6, 8, 11, 14, 17, 20, 23, 26, 29, 31, 34, 36, 39, 42, 45, 48, 51, 53, 56, 59, 63, 66, 70, 73, 76, 79, 82, 85, 89, 92, 95, 98, 102, 105, 108, 111, 115, 118], "structure_before_relaxing_A": {"symbols": ["O", "O", "O", "O", "O", "O", "O", "O", "O", "O", "O", "O", "O", "O", "O", "O", "O", "O", "O", "O", "O", "O", "O", "O", "O", "O", "O", "O", "O", "O", "O", "O", "O", "Nb", "Nb", "Nb", "Nb", "Nb", "Nb", "Nb", "Nb", "Nb", "Nb", "Nb", "K", "K", "K", "Na", "Na", "Na", "K", "K", "Na", "Na", "Na", "O", "O", "O", "O", "O", "O", "O", "O", "O", "O", "O", "O", "O", "O", "O", "O", "O", "O", "O", "O", "O", "O", "O", "O", "O", "O", "O", "O", "O", "O", "O", "O", "O", "O", "O", "O", "O", "O", "O", "Ta", "Ta", "Ta", "Ta", "Ta", "Ta", "Ta", "Ta", "Ta", "Ta", "Ta", "Ta", "Ta", "K", "K", "K", "K", "K", "K", "K", "K", "K", "K", "K", "K", "K"], "cell": [[5.708, 0.0, 0.0], [0.0, 5.708, 0.0], [0.0, 0.0, 47.553778]], "positions": [[1.414346, 1.439655, 47.550849], [1.414346, 1.439655, 7.895996], [1.414346, 1.439655, 15.794921], [4.293281, 1.439281, 7.901346], [4.293281, 1.439281, 15.800271], [1.414719, 4.268719, 47.551357], [1.414719, 4.268719, 7.896504], [1.414719, 4.268719, 15.795429], [4.293654, 4.268345, 7.901854], [4.293654, 4.268345, 15.800779], [0.003514, 0.000169, 1.974731], [0.003514, 0.000169, 9.873656], [0.003514, 0.000169, 17.772581], [2.849129, 2.853726, 1.974731], [2.849129, 2.853726, 9.873656], [2.849129, 2.853726, 17.772581], [1.414346, 1.439655, 3.952391], [1.414346, 1.439655, 11.851316], [1.414346, 1.439655, 19.750241], [4.293281, 1.439281, 3.947041], [4.293281, 1.439281, 11.845966], [4.293281, 1.439281, 19.744891], [1.414719, 4.268719, 3.951884], [1.414719, 4.268719, 11.850809], [1.414719, 4.268719, 19.749734], [4.293654, 4.268345, 3.946534], [4.293654, 4.268345, 11.845459], [4.293654, 4.268345, 19.744384], [5.704486, 5.707831, 5.924194], [5.704486, 5.707831, 13.823119], [2.858871, 2.854274, 5.924194], [2.858871, 2.854274, 13.823119], [2.858871, 2.854274, 21.722044], [0.0, 0.0, 0.0], [0.0, 0.0, 7.898925], [0.0, 0.0, 15.79785], [2.854, 2.854, 7.898925], [2.854, 2.854, 15.79785], [0.0, 0.0, 3.949462], [0.0, 0.0, 11.848387], [0.0, 0.0, 19.747312], [2.854, 2.854, 3.949462], [2.854, 2.854, 11.848387], [2.854, 2.854, 19.747312], [2.85402, 0.000104, 1.974731], [2.85402, 0.000104, 9.873656], [2.85402, 0.000104, 17.772581], [0.001792, 2.855142, 1.974731], [0.001792, 2.855142, 9.873656], [0.001792, 2.855142, 17.772581], [2.85398, 5.707896, 5.924194], [2.85398, 5.707896, 13.823119], [5.706208, 2.852858, 5.924194], [5.706208, 2.852858, 13.823119], [5.706208, 2.852858, 21.722044], [1.426995, 1.426994, 23.70889], [1.426995, 1.426994, 31.657116], [1.426995, 1.426994, 39.605342], [4.280995, 1.427006, 23.70931], [4.280995, 1.427006, 31.657536], [4.280995, 1.427006, 39.605762], [4.280995, 1.427006, 0.00021], [1.427005, 4.280994, 23.70889], [1.427005, 4.280994, 31.657116], [1.427005, 4.280994, 39.605342], [4.281005, 4.281006, 23.70931], [4.281005, 4.281006, 31.657536], [4.281005, 4.281006, 39.605762], [4.281005, 4.281006, 0.00021], [0.000312, 1.4e-05, 25.696157], [0.000312, 1.4e-05, 33.644383], [0.000312, 1.4e-05, 41.592609], [2.853688, 2.854014, 25.696157], [2.853688, 2.854014, 33.644383], [2.853688, 2.854014, 41.592609], [1.426995, 1.426994, 27.683423], [1.426995, 1.426994, 35.631649], [1.426995, 1.426994, 43.579875], [4.280995, 1.427006, 27.683003], [4.280995, 1.427006, 35.631229], [4.280995, 1.427006, 43.579455], [1.427005, 4.280994, 27.683423], [1.427005, 4.280994, 35.631649], [1.427005, 4.280994, 43.579875], [4.281005, 4.281006, 27.683003], [4.281005, 4.281006, 35.631229], [4.281005, 4.281006, 43.579455], [5.707688, 5.707986, 21.722044], [5.707688, 5.707986, 29.67027], [5.707688, 5.707986, 37.618496], [5.707688, 5.707986, 45.566722], [2.854312, 2.853986, 29.67027], [2.854312, 2.853986, 37.618496], [2.854312, 2.853986, 45.566722], [0.0, 0.0, 23.7091], [0.0, 0.0, 31.657326], [0.0, 0.0, 39.605552], [2.854, 2.854, 23.7091], [2.854, 2.854, 31.657326], [2.854, 2.854, 39.605552], [2.854, 2.854, -0.0], [0.0, 0.0, 27.683213], [0.0, 0.0, 35.631439], [0.0, 0.0, 43.579665], [2.854, 2.854, 27.683213], [2.854, 2.854, 35.631439], [2.854, 2.854, 43.579665], [2.854032, 5.707911, 25.696157], [2.854032, 5.707911, 33.644383], [2.854032, 5.707911, 41.592609], [5.707968, 2.853911, 25.696157], [5.707968, 2.853911, 33.644383], [5.707968, 2.853911, 41.592609], [2.853968, 8.9e-05, 21.722044], [2.853968, 8.9e-05, 29.67027], [2.853968, 8.9e-05, 37.618496], [2.853968, 8.9e-05, 45.566722], [3.2e-05, 2.854089, 29.67027], [3.2e-05, 2.854089, 37.618496], [3.2e-05, 2.854089, 45.566722]]}, "structure_after_relaxing_A": {"symbols": ["O", "O", "O", "O", "O", "O", "O", "O", "O", "O", "O", "O", "O", "O", "O", "O", "O", "O", "O", "O", "O", "O", "O", "O", "O", "O", "O", "O", "O", "O", "O", "O", "O", "Nb", "Nb", "Nb", "Nb", "Nb", "Nb", "Nb", "Nb", "Nb", "Nb", "Nb", "K", "K", "K", "Na", "Na", "Na", "K", "K", "Na", "Na", "Na", "O", "O", "O", "O", "O", "O", "O", "O", "O", "O", "O", "O", "O", "O", "O", "O", "O", "O", "O", "O", "O", "O", "O", "O", "O", "O", "O", "O", "O", "O", "O", "O", "O", "O", "O", "O", "O", "O", "O", "Ta", "Ta", "Ta", "Ta", "Ta", "Ta", "Ta", "Ta", "Ta", "Ta", "Ta", "Ta", "Ta", "K", "K", "K", "K", "K", "K", "K", "K", "K", "K", "K", "K", "K"], "cell": [[5.708, 0.0, 0.0], [0.0, 5.708, 0.0], [0.0, 0.0, 47.553778]], "positions": [[1.423896, 1.435235, 47.566811], [1.414346, 1.439655, 7.895996], [1.414581, 1.439386, 15.797923], [4.293281, 1.439281, 7.901346], [4.293394, 1.439317, 15.80174], [1.424023, 4.273601, 47.566922], [1.414719, 4.268719, 7.896504], [1.414596, 4.268518, 15.798149], [4.293654, 4.268345, 7.901854], [4.29342, 4.268542, 15.802014], [0.00164, 0.000274, 1.975603], [0.003514, 0.000169, 9.873656], [0.00172, 5.4e-05, 17.776156], [2.852595, 2.854148, 1.974967], [2.849129, 2.853726, 9.873656], [2.851746, 2.85387, 17.776159], [1.414351, 1.440083, 3.952561], [1.414346, 1.439655, 11.851316], [1.413788, 1.440323, 19.750795], [4.294637, 1.44008, 3.949943], [4.293281, 1.439281, 11.845966], [4.29423, 1.440188, 19.748668], [1.414344, 4.268178, 3.952346], [1.414719, 4.268719, 11.850809], [1.413897, 4.267851, 19.750753], [4.2946, 4.268222, 3.949709], [4.293654, 4.268345, 11.845459], [4.294342, 4.267763, 19.748638], [5.705686, 5.707812, 5.924513], [5.704486, 5.707831, 13.823119], [2.857542, 2.854317, 5.923424], [2.858871, 2.854274, 13.823119], [2.8557, 2.854103, 21.727509], [0.002411, 0.000388, 0.002628], [0.0, 0.0, 7.898925], [-0.000165, -8.1e-05, 15.799991], [2.854, 2.854, 7.898925], [2.854178, 2.853959, 15.799988], [0.000315, 0.000116, 3.950532], [0.0, 0.0, 11.848387], [4.6e-05, 3.9e-05, 19.752249], [2.854756, 2.854153, 3.949435], [2.854, 2.854, 11.848387], [2.853876, 2.854022, 19.752245], [2.855107, 0.000172, 1.981991], [2.85402, 0.000104, 9.873656], [2.853783, -5.8e-05, 17.775271], [0.004321, 2.854572, 1.999745], [0.001792, 2.855142, 9.873656], [-6.6e-05, 2.854229, 17.771503], [2.8543, 5.708104, 5.924396], [2.85398, 5.707896, 13.823119], [5.707553, 2.853763, 5.92665], [5.706208, 2.852858, 13.823119], [5.707109, 2.853703, 21.689573], [1.421939, 1.432395, 23.689775], [1.426995, 1.426994, 31.657116], [1.427288, 1.42715, 39.605408], [4.286618, 1.43254, 23.690455], [4.280995, 1.427006, 31.657536], [4.281242, 1.427158, 39.605637], [4.285802, 1.434991, 0.014117], [1.421792, 4.275707, 23.689736], [1.427005, 4.280994, 31.657116], [1.427317, 4.281096, 39.605402], [4.286408, 4.275946, 23.690514], [4.281005, 4.281006, 31.657536], [4.281234, 4.281075, 39.605645], [4.285805, 4.273741, 0.014081], [0.000296, 7.8e-05, 25.690919], [0.000312, 1.4e-05, 33.644383], [0.000674, 0.000183, 41.5918], [2.853789, 2.854068, 25.690925], [2.853688, 2.854014, 33.644383], [2.854415, 2.854181, 41.592872], [1.427072, 1.426905, 27.679232], [1.426995, 1.426994, 35.631649], [1.427954, 1.427013, 43.580978], [4.280828, 1.426903, 27.678987], [4.280995, 1.427006, 35.631229], [4.281826, 1.427079, 43.580749], [1.427075, 4.281144, 27.679229], [1.427005, 4.280994, 35.631649], [1.427967, 4.28155, 43.580975], [4.280857, 4.281127, 27.678994], [4.281005, 4.281006, 35.631229], [4.281826, 4.281484, 43.580752], [5.707493, 5.708121, 21.727498], [5.707777, 5.708017, 29.668275], [5.707688, 5.707986, 37.618496], [5.708701, 5.708312, 45.566404], [2.854155, 2.854027, 29.668277], [2.854312, 2.853986, 37.618496], [2.855345, 2.854321, 45.567112], [6.2e-05, 9.3e-05, 23.701686], [0.0, 0.0, 31.657326], [0.000235, 0.000117, 39.605433], [2.854025, 2.854114, 23.701684], [2.854, 2.854, 31.657326], [2.854269, 2.854113, 39.605828], [2.856778, 2.854363, 0.002464], [-5.4e-05, 2.4e-05, 27.679971], [0.0, 0.0, 35.631439], [0.000855, 0.000277, 43.579096], [2.853943, 2.854023, 27.679977], [2.854, 2.854, 35.631439], [2.854898, 2.854276, 43.580455], [2.853886, 5.708089, 25.689085], [2.854032, 5.707911, 33.644383], [2.854588, 5.708199, 41.592853], [5.707995, 2.854032, 25.68389], [5.707968, 2.853911, 33.644383], [5.708594, 2.854191, 41.593302], [2.854351, 0.000148, 21.717692], [2.85397, 4e-06, 29.66849], [2.853968, 8.9e-05, 37.618496], [2.855419, 0.00034, 45.574023], [-2.3e-05, 2.854011, 29.667504], [3.2e-05, 2.854089, 37.618496], [0.001361, 2.854377, 45.578745]]}}, "run_times": ["r²SCAN relaxation of a strained layer in the DFT code, 4 runs (20 atoms): 16 to 52 s each on 16 vCPUs (AMD EPYC, Intel Xeon).", "r²SCAN bands and permittivity of a strained layer in the DFT code, 2 runs (20 atoms): 43 to 62 s each on 16 vCPUs (AMD EPYC).", "r²SCAN, HSE06, dielectric-dependent hybrid and spin–orbit levels of a strained layer in the DFT code, 2 runs (20 atoms): 104 to 169 s each on 16 vCPUs (AMD EPYC, Intel Xeon).", "r²SCAN relaxation of the superlattice (120 atoms): 232 s on 16 vCPUs (Intel Xeon)."]}